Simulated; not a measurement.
{"material": "amorphous Si₅₅C₃₅H₁₀ at 2.130 g/cm³", "family": "covalent amorphous films", "design": {"base": "Si", "second": "C", "second_percent": 35, "third": "H", "third_percent": 10, "fourth": null, "fourth_percent": 0, "packing": 87}, "nominal_atomic_percent": {"C": 35.0, "H": 10.0, "Si": 55.0}, "method": "One cell of this glass, which learned potentials quenched from the melt and DFT then relaxed. One cell's values scatter about the glass's. Springs hindered gas molecules from forming while it was hot, and where there is Si they also hinder any O from bonding to C or H. The density is an input. So fast a quench leaves far more dangling bonds than a real film has, and the composition may really crystallise or unmix. VASP then calculated the cells in r²SCAN+rVV10 at one k-point, without spin. A cell counts as relaxed if no force is over 0.15 eV/Å. A learned potential proposes how the ions follow a strain or a field, and directions in which it slides are pinned. That can leave one cell's modulus a fifth too high. The moduli are Voigt's averages, an upper bound. Neighbours are counted within 0.4 Å of the sum of their covalent radii but not across four-membered rings, and their means are over the atoms other than hydrogen. The mean bond length averages each kind of bond's median, and leaves out bonds to hydrogen. The formation energy is from the elements' crystals and molecules, whose runs had their own cutoff and k-meshes, with no correction. The electrons' responses are plain r²SCAN's. The spectrum is of independent electrons on a finer mesh, with the empty bands raised by HSE06's shift. The index is at 633 nm, from ε∞ in a finite field, with that spectrum's dispersion. A defect's absorption can pull a cell's index below √ε∞.", "check_against_measurements": {"summary": "Against measurements on deposited films, at their measured densities, this method's mean error, and its root-mean-square error in a change, were: Young's modulus 15% high and 31% (9 cases, and 4 with no value); index 31% high and 76% (10 cases, and 7 with no value); dielectric constant κ 4% low and 23% (13 cases, and 1 with no value). Over amorphous materials of all sorts, they were 1% high and 2% for 50 bond lengths, and 1% high and 13% for 53 coordination numbers. The index did no better than predicting no change. No formation energy or thermal conductivity was compared.", "properties": {"Young's modulus": {"bar": "missed, with an error in a change of 31%, against a bar of 22% and 143% for predicting no change", "least_change_taken_as_resolved": "37%"}, "dielectric constant κ": {"bar": "missed, with an error in a change of 23%, against a bar of 15% and 40% for predicting no change", "least_change_taken_as_resolved": "27%"}, "mean bond length": {"bar": "missed, with an error in a change of 2.7% among films, against a bar of 2% and 22% for predicting no change", "least_change_taken_as_resolved": "4%"}, "mean coordination number": {"bar": "missed, with an error in a change of 13% (15% among films), against a bar of 10% and 69% for predicting no change", "least_change_taken_as_resolved": "17%"}}, "failed": {"refractive index": "an error in a change of 76%, against a bar of 3.5% and 18% for predicting no change"}}, "atoms_in_the_cell": {"C": 38, "H": 12, "Si": 60}, "density_g_per_cm3": 2.13, "youngs_modulus_gpa": 121.728, "mean_coordination": 3.776, "mean_bond_length_angstrom": 2.001, "formation_energy_ev_per_atom": 0.263, "pressure_gpa": -4.538, "bulk_modulus_gpa": 61.366, "shear_modulus_gpa": 52.048, "failures": [], "structure_from_the_learned_potential": {"cubic_cell_side_angstrom": 11.885, "positions_angstrom": {"C": [[4.001, 3.932, 0.65], [5.679, 7.488, 11.078], [8.945, 7.551, 11.372], [10.666, 7.514, 5.646], [0.796, 0.237, 4.746], [10.265, 1.584, 5.992], [10.918, 6.591, 8.624], [11.823, 9.633, 3.342], [8.127, 8.183, 8.881], [9.137, 1.59, 0.933], [10.538, 5.016, 4.227], [1.829, 7.461, 7.418], [11.49, 3.342, 1.87], [4.559, 6.67, 1.979], [2.565, 10.445, 2.598], [6.156, 4.272, 2.72], [0.547, 8.85, 0.492], [8.939, 4.823, 1.435], [3.502, 9.813, 11.731], [10.266, 7.401, 2.241], [0.044, 0.191, 1.635], [9.789, 10.288, 0.833], [1.403, 6.082, 1.737], [3.259, 4.661, 3.72], [7.019, 3.31, 11.634], [9.668, 0.024, 3.515], [10.864, 9.438, 9.801], [7.294, 8.314, 1.943], [0.728, 3.257, 4.808], [8.071, 6.205, 4.252], [5.811, 8.608, 4.246], [4.026, 2.616, 10.125], [10.904, 10.468, 6.101], [8.886, 9.108, 4.33], [11.361, 5.848, 11.679], [1.082, 3.117, 11.578], [2.175, 1.854, 2.463], [2.653, 7.696, 4.285]], "H": [[8.093, 2.145, 4.254], [4.846, 10.256, 6.3], [4.461, 0.164, 1.307], [5.31, 1.341, 8.082], [10.983, 9.897, 8.808], [3.145, 1.773, 1.965], [7.284, 3.852, 5.283], [2.044, 0.23, 11.347], [6.52, 0.736, 0.648], [3.263, 2.184, 4.917], [7.745, 0.966, 10.527], [10.28, 0.116, 10.6]], "Si": [[10.567, 8.355, 3.825], [7.638, 9.126, 7.409], [3.213, 7.366, 6.157], [4.477, 7.371, 3.717], [4.427, 5.455, 5.103], [0.34, 5.1, 5.103], [9.512, 1.729, 4.32], [1.931, 6.013, 3.603], [0.507, 4.616, 0.817], [9.548, 5.955, 5.486], [5.394, 8.881, 6.095], [2.227, 11.812, 8.307], [6.097, 7.097, 1.049], [9.769, 3.382, 9.113], [6.69, 4.854, 4.352], [0.274, 5.875, 9.917], [10.029, 5.21, 7.713], [1.074, 10.705, 6.039], [9.463, 5.747, 11.695], [1.786, 9.364, 3.999], [2.259, 9.187, 1.144], [11.596, 10.19, 1.464], [6.246, 9.802, 2.782], [9.82, 7.896, 9.585], [2.411, 2.986, 3.995], [0.251, 1.749, 5.785], [2.973, 7.011, 1.081], [3.83, 8.028, 10.949], [7.578, 1.555, 0.005], [9.775, 10.611, 10.799], [7.326, 8.173, 10.52], [11.812, 7.161, 1.119], [6.152, 5.696, 10.796], [4.243, 10.615, 1.569], [1.505, 0.173, 2.963], [0.282, 3.432, 9.839], [11.092, 3.349, 3.68], [7.115, 4.508, 1.249], [8.088, 4.358, 10.41], [0.112, 6.893, 6.946], [7.687, 10.235, 9.578], [0.631, 1.656, 8.207], [8.257, 10.857, 4.151], [2.006, 7.517, 9.294], [9.761, 3.158, 1.339], [9.955, 0.151, 1.676], [11.164, 11.103, 4.331], [2.887, 3.162, 11.424], [4.455, 4.72, 2.251], [7.527, 7.916, 3.835], [10.171, 1.494, 7.859], [5.22, 3.618, 11.185], [9.646, 9.034, 6.066], [3.995, 1.494, 8.781], [9.525, 11.705, 6.469], [0.677, 9.19, 10.518], [0.702, 1.946, 1.249], [9.038, 8.509, 1.135], [9.458, 5.824, 2.924], [2.341, 10.858, 10.589]]}}, "structure_relaxed_by_dft": {"cubic_cell_side_angstrom": 11.885, "positions_angstrom": {"C": [[4.015, 3.89, 0.662], [5.676, 7.494, 11.074], [8.96, 7.551, 11.358], [10.672, 7.517, 5.624], [0.778, 0.236, 4.751], [10.235, 1.559, 6.016], [10.957, 6.591, 8.606], [11.813, 9.637, 3.326], [8.143, 8.2, 8.858], [9.122, 1.596, 0.965], [10.535, 4.995, 4.209], [1.839, 7.492, 7.412], [11.484, 3.34, 1.886], [4.559, 6.634, 1.988], [2.56, 10.456, 2.604], [6.17, 4.236, 2.724], [0.557, 8.843, 0.492], [8.955, 4.821, 1.412], [3.503, 9.828, 11.744], [10.264, 7.397, 2.228], [0.047, 0.187, 1.614], [9.789, 10.287, 0.827], [1.399, 6.077, 1.774], [3.267, 4.652, 3.751], [7.018, 3.325, 11.61], [9.658, 0.017, 3.519], [10.885, 9.434, 9.788], [7.296, 8.281, 1.927], [0.72, 3.244, 4.81], [8.08, 6.185, 4.251], [5.811, 8.591, 4.227], [4.013, 2.613, 10.125], [10.893, 10.453, 6.109], [8.88, 9.093, 4.309], [11.375, 5.847, 11.675], [1.083, 3.112, 11.597], [2.172, 1.856, 2.47], [2.66, 7.697, 4.286]], "H": [[8.089, 2.163, 4.21], [4.879, 10.335, 6.2], [4.431, 0.216, 1.305], [5.247, 1.504, 7.935], [11.011, 9.895, 8.791], [3.146, 1.761, 1.976], [7.308, 3.839, 5.304], [2.047, 0.247, 11.334], [6.458, 0.842, 0.809], [3.25, 2.157, 4.944], [7.657, 0.879, 10.641], [10.338, 0.118, 10.603]], "Si": [[10.571, 8.354, 3.796], [7.636, 9.142, 7.397], [3.231, 7.351, 6.146], [4.489, 7.334, 3.739], [4.46, 5.432, 5.149], [0.306, 5.068, 5.126], [9.498, 1.72, 4.326], [1.935, 6.012, 3.638], [0.508, 4.618, 0.84], [9.557, 5.937, 5.461], [5.384, 8.928, 6.065], [2.211, 11.844, 8.312], [6.095, 7.053, 1.034], [9.803, 3.395, 9.165], [6.705, 4.827, 4.361], [0.322, 5.862, 9.917], [10.171, 5.173, 7.652], [1.074, 10.695, 6.042], [9.478, 5.756, 11.69], [1.777, 9.362, 4.004], [2.264, 9.177, 1.173], [11.597, 10.18, 1.452], [6.234, 9.777, 2.756], [9.839, 7.891, 9.565], [2.415, 2.974, 4.008], [0.221, 1.739, 5.783], [2.968, 7.015, 1.108], [3.83, 8.043, 10.964], [7.532, 1.57, 0.079], [9.802, 10.62, 10.785], [7.335, 8.158, 10.497], [11.821, 7.157, 1.116], [6.11, 5.709, 10.733], [4.226, 10.654, 1.551], [1.503, 0.18, 2.969], [0.293, 3.438, 9.864], [11.075, 3.321, 3.686], [7.128, 4.487, 1.253], [8.079, 4.397, 10.398], [0.109, 7.004, 6.966], [7.694, 10.243, 9.615], [0.581, 1.668, 8.226], [8.247, 10.816, 4.082], [2.007, 7.51, 9.321], [9.77, 3.162, 1.327], [9.96, 0.145, 1.685], [11.15, 11.092, 4.334], [2.889, 3.121, 11.458], [4.46, 4.694, 2.267], [7.527, 7.888, 3.82], [10.119, 1.477, 7.908], [5.207, 3.64, 11.162], [9.643, 9.036, 6.042], [3.984, 1.553, 8.725], [9.534, 11.703, 6.514], [0.695, 9.187, 10.516], [0.695, 1.947, 1.256], [9.046, 8.508, 1.122], [9.47, 5.821, 2.909], [2.327, 10.867, 10.582]]}}, "run_times": ["melt and quenches on learned NEPs in LAMMPS, and an anneal on PET-MAD-S 1.6, 6 runs (105 to 110 atoms): 4,195 to 4,816 s each on 4 vCPUs (AMD EPYC).", "r²SCAN+rVV10 relaxation in VASP, 6 runs (105 to 110 atoms): 368 to 1,528 s each on 16 vCPUs (AMD EPYC, Intel Xeon).", "r²SCAN response to a field in VASP, 4 runs (105 to 110 atoms): 816 to 2,783 s each on 16 vCPUs (AMD EPYC, Intel Xeon).", "r²SCAN+rVV10 force constants in VASP, 4 runs (105 to 110 atoms): 460 to 904 s each on 16 vCPUs (AMD EPYC, Intel Xeon).", "r²SCAN+rVV10 elastic constants in VASP, 6 runs (105 to 110 atoms): 811 to 1,555 s each on 16 vCPUs (AMD EPYC, Intel Xeon).", "HSE06 levels in VASP, 4 runs (105 to 110 atoms): 57 to 112 s each on 16 vCPUs (AMD EPYC, Intel Xeon).", "r²SCAN optical spectrum in VASP, 4 runs (105 to 110 atoms): 351 to 676 s each on 16 vCPUs (AMD EPYC, Intel Xeon).", "r²SCAN response to a field in VASP (again, by damped steps, as the Born charges had missed their sum rule), 2 runs (105 to 107 atoms): 4,085 to 4,450 s each on 16 vCPUs (Intel Xeon)."]}